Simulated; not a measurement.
{"formula": "HfFeCo2B", "space_group": "P4/mmm", "property": "optical response and colour of a metal", "method": {"name": "r²SCAN", "program": "dft", "known_error": "In our tests on 21 metals, its reflectance near 633 nm missed the measured one by 4 percentage points in the median, but by 19 to 28 in copper, TiN and AuAl₂, and in an earlier test by 38 in VN."}, "notes": ["The spectrum is that of independent particles, without local fields or spin–orbit coupling. The free electrons' damping isn't calculated, but taken as 0.1 eV. The transitions between bands are smeared by 0.1 eV, and their lifetimes, which would smooth peaks and dips, are left out.", "A reflectance is a flat surface's at normal incidence, and the colour is that of its mirror reflection in daylight. They and ε are means over polarisations. The film is free-standing and has that mean ε, and the sunlight is AM1.5G. The sphere is far smaller than the wavelength, and a value for a range is a mean over photon energy.", "These are the figures of the magnetic order that is given, and can change much with that order. The plasma energy and colour can be far off if the moments are false.", "The lowest plasmon is taken as the first energy at which ε₁ rises through zero with an ε₂ under 2, or under 5 if that zero is sharp. The strongest peak of energy loss can lie far higher. Over 8 eV ε₁ often grazes zero, so the plasmon can be many eV wide, and another zero could have counted. Its energy hasn't been tested against measurement.", "The remaining notes are on the crystal's structure and ground state.", "r²SCAN puts the magnetic metals Cr, Fe and Co too low in energy beside many of their compounds, so one that has been made can seem unstable, most of all where that element is among its competing phases.", "r²SCAN can give a metal moments that are too large, or that the real one lacks, and can choose the wrong order."], "caution": "The crystal's structure or ground state is in some doubt; see the notes after the results.", "values": {"unscreened_plasma_energy_of_free_electrons_eV": 2.44, "least_unscreened_plasma_energy_over_polarisations_eV": 2.16, "polarisation_of_plasmon_and_onset": "along c", "lowest_plasmon_eV": 14.86, "interband_onset_eV": null, "reflectance_percent": {"450 nm": 53, "550 nm": 51, "633 nm": 49, "650 nm": 50}, "permittivity_at_633_nm": {"ε1": 12, "ε2": 21}, "interband_ε2": {"0.5 eV": 13, "0.75 eV": 16, "1 eV": 27, "1.25 eV": 23, "1.5 eV": 18, "2 eV": 20, "3 eV": 19, "5 eV": 11}, "colour_CIELAB": {"L*": 77, "a*": -2, "b*": -3, "C*": 3}, "sunlight_absorbed_by_an_opaque_piece_percent": 49, "daylight_through_a_10_nm_film_percent": 19, "width_of_hyperbolic_range_eV": 0.0, "absorption_of_a_small_sphere_in_water_um2_per_um3": {"400 to 700 nm": 9.6, "700 to 1350 nm": 3.6}, "mean_interband_ε2_from_800_to_2500_nm": 20}, "structure": {"cell": {"a": 3.825, "c": 3.877}, "sites": [["Hf", "1a", 0, 0, 0], ["Fe", "1c", 0.5, 0.5, 0], ["Co", "2e", 0, 0.5, 0.5], ["B", "1d", 0.5, 0.5, 0.5]], "relaxed_in": "r²SCAN", "starting_structure": "a calculated one from the Alexandria database"}, "ground_state": {"method": "r²SCAN", "program": "dft", "energy_above_hull_meV_per_atom": 269, "magnetic_order": "ferromagnetic", "kind_of_order_is_decided_in_this_method": false}, "notes_on_the_results": {"notes": ["The free electrons' plasma energy is 2.44 eV (2.2 across c and 2.9 along c). The plasmon is given for light polarised along c, where the crystal conducts best. That polarisation's ε₁ first rises through zero at 0.48 eV, but with an ε₂ of 14 that is too damped to count as a plasmon. The lowest zero that is sharp, or has little loss, is the plasmon at 14.86 eV.", "Up to 8 eV, the mean ε₂ of the transitions between bands has local peaks of 27 at 1.1 eV, 25 at 2.4 eV and 12 at 7.1 eV. For light polarised along c, the ε₂ of the transitions between bands is already over 1 at 0.3 eV, the lowest energy that is looked at, so no onset is given. A clear window, in which it stays under 1 just above the plasmon, is looked for only where the plasmon lies under 5 eV.", "At 633 nm, depending on the polarisation, it reflects 50% across c and 46% along c, a contrast of 4 points.", "Between 0.5 and 5 eV, a small sphere of it in water absorbs with its most prominent peak at 3.76 eV, where its cross-section for each volume is 34 μm² per μm³ and ε is 0.28 + 11i for the polarisation that absorbs most. The sphere's plasmon needs ε₁ near −3.5 and a small ε₂.", "From 5.22 eV to 6.22 eV, ε₁ is negative for one polarisation and positive for another, and that is the widest of several such stretches. But to count as hyperbolic it has to be larger in size than ε₂ in both, and no such range is 0.05 eV wide. Within that stretch it comes nearest at 5.60 eV, where ε is −1.3 + 9.6i across c and 1.2 + 9.4i along c.", "The remaining notes are on the crystal's structure and ground state.", "The magnetic order is undecided, since the lowest states are too close to rank with confidence."]}, "run_times": {"this_property": ["r²SCAN single point with independent-particle optics (5 atoms, 1,568 k-points, 392-point k-mesh for the optics, 82 bands, k·p interpolation between the k-points, spin-polarised): 76 s on 4 vCPUs (Intel Xeon)."]}}